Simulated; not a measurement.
{"material": "amorphous SiO₂/largely crystalline HfO₂ with an oxide layer of 50% Ge and 50% Lu", "family": "dipole layers between amorphous silica and largely crystalline hafnia", "design": {"dopant": "Ge", "codopant": "Lu", "share": 50}, "added_cations_1e14_per_cm2": {"Ge": 3.63, "Lu": 3.63}, "method": "Learned potentials made this structure. NEP89 quenched the two films, and PET-MAD relaxed them, and then, with every mass set to 25 u, melted the middle of the stack at 5000 K, held it at 3200 K for 4.5 ps, cooled it to 1400 K in 9 ps and then to 100 K, and relaxed it. r²SCAN at 500 eV (PAW, Γ point, dipole correction) then relaxed it for up to 12 steps, towards 0.12 eV/Å. Atoms tagged 0 stayed where the potentials put them, and those tagged 2 moved as one body. The undoped stacks' and crystalline oxides' values were calculated beforehand in the DFT code, with the same PAW files. A threshold shift is the vacuum step of a blank, which is the same stack with a layer of HfO₂, less this stack's.", "check_against_measurements": "This method missed its check: for six elements, differences between mean shifts were 0.32 V off, where 0.25 was allowed and predicting no change gives 0.44. That supports a large change's direction, and not its size. The other quantities are unchecked. No measured shift was compared for Ge. No measured shift was compared for Lu.", "limits": "There is no silicon channel, gate metal or fixed charge, and the layer was put at the interface by hand. The potentials have no explicit long-range electrostatics. PET-MAD's energies favour large dipoles more than r²SCAN's do, so it probably exaggerates differences between layers. The slab's free faces can set its gap. The melt's height is fixed by an assumed volume for each oxide, which the added thickness mostly repeats.", "note": "This is one small glass. Its step scatters from glass to glass by 0.6 to 1.2 V, depending on the layer, so only the mean of many is a prediction. A state's shares are as the DFT code divides it among the atoms, and another division would give other shares.", "zero_of_the_shifts": "The blank only adds HfO₂ to HfO₂, which should shift nothing, yet its vacuum step lies 0.26 ± 0.05 V from that of the stack with no layer, for an unknown cause. So the zero of these shifts is unsure by about that much, and those from the blank were mostly more negative than the measured ones. This layer's mean shift is negative from the blank and positive from the stack with no layer, so the calculation doesn't show which way it moves a threshold.", "threshold_shift_of_all_cells_V": {"mean": -0.124, "standard_error": 0.075, "cells": 124, "mean_from_the_stack_with_no_layer": 0.142}, "r2SCAN": {"vacuum_step_hafnia_less_silica_eV": -0.782, "slab_gap_eV": 3.491, "highest_filled_state_shares": {"Si": 0.01, "O": 0.94, "Hf": 0.05, "Lu": 0.0, "Ge": 0.0}, "lowest_empty_state_shares": {"Si": 0.04, "O": 0.64, "Hf": 0.05, "Lu": 0.02, "Ge": 0.26}, "threshold_shift_V": -0.069, "largest_force_left_eV_per_angstrom": 0.079, "dopants": {"Ge": {"effective_coordination_number": 3.88, "oxygen_bond_angstrom": 1.742, "share_of_its_oxygens_on_Si": 0.42, "share_of_its_oxygens_on_Hf": 0.33}, "Lu": {"effective_coordination_number": 5.07, "oxygen_bond_angstrom": 2.185, "share_of_its_oxygens_on_Si": 0.35, "share_of_its_oxygens_on_Hf": 0.65}}, "Si_O_Si_bridges": 41, "oxygens_on_one_Si": 14, "O_O_bonds": 0}, "structure_from_the_learned_potentials": {"cell_angstrom": [10.5, 10.5, 29.0], "elements": "Si O Si O O O O O O Si O O O O Si Si O Si O Si O O O O Si O Si Si O O Si O O Si Si Si O O O Si O Si O O O Si Si Si Si O O O O O O O O O O O Si Si O O Si O O Si O O O O O O O Hf Hf O O Hf O O O Hf O O Hf O Hf O O Hf O Hf O O Hf Hf O O Hf O O Hf O O O O Hf Hf Hf O O O O O Hf O Hf O O O O O O O O Hf Hf O O O Hf Hf Hf O O O O O O Hf Hf O O Lu Lu O O O O O Ge Ge O Ge O O O O O O Lu Ge Lu O", "tags": "0001010000110101000111100111100111110110010100100001100100011101111000111121211111212121212121111122121121212222111221222221121112212212122212221111111111111111111111", "positions_angstrom": [[9.522, 5.212, 6.433], [1.116, 10.161, 7.644], [8.882, 2.516, 6.426], [1.982, 10.145, 12.175], [2.77, 6.05, 5.601], [7.023, 4.919, 11.878], [8.828, 3.955, 5.649], [6.67, 3.954, 8.999], [2.35, 8.626, 5.718], [1.227, 9.735, 6.054], [0.995, 7.9, 15.653], [9.538, 5.778, 12.276], [7.623, 1.512, 6.159], [4.629, 8.297, 10.103], [9.323, 7.994, 6.373], [3.313, 4.448, 9.187], [2.025, 3.406, 5.338], [4.542, 7.228, 8.884], [2.175, 1.933, 7.389], [2.898, 0.457, 11.17], [8.902, 0.903, 10.952], [0.742, 1.841, 9.493], [2.63, 2.056, 11.402], [5.944, 7.46, 8.065], [6.15, 8.318, 6.685], [4.493, 0.179, 11.319], [0.307, 6.774, 11.985], [9.614, 7.621, 9.495], [2.703, 0.209, 9.556], [8.635, 5.38, 7.801], [1.447, 2.0, 5.932], [6.837, 9.79, 10.464], [6.335, 2.228, 10.829], [4.702, 8.589, 13.937], [8.413, 5.483, 11.175], [1.366, 2.78, 10.683], [1.71, 0.561, 5.211], [4.246, 3.157, 9.463], [5.476, 8.705, 12.544], [3.375, 7.465, 6.169], [9.518, 6.581, 5.59], [9.534, 1.748, 12.24], [7.717, 8.217, 6.265], [4.168, 5.79, 9.567], [3.365, 7.484, 7.794], [2.111, 4.739, 6.314], [10.001, 8.072, 16.324], [8.258, 4.146, 8.776], [6.875, 0.624, 7.325], [3.033, 4.495, 7.61], [9.944, 7.774, 7.879], [0.114, 8.069, 12.84], [0.176, 2.816, 11.767], [5.924, 9.937, 6.778], [8.842, 2.826, 8.024], [9.374, 9.129, 9.993], [4.935, 7.755, 5.714], [0.576, 4.932, 6.813], [10.242, 9.147, 5.684], [0.371, 7.014, 10.35], [8.281, 10.29, 9.879], [5.766, 2.69, 9.388], [5.98, 1.523, 8.318], [8.313, 6.757, 10.131], [5.388, 9.373, 11.045], [8.931, 4.258, 10.226], [8.342, 2.661, 12.859], [1.67, 0.915, 8.541], [10.326, 1.927, 6.054], [8.086, 10.448, 8.171], [1.951, 4.179, 10.059], [10.305, 8.694, 17.86], [4.759, 8.905, 19.658], [10.089, 0.995, 13.601], [1.448, 4.716, 23.785], [1.339, 10.397, 18.275], [8.453, 6.162, 22.254], [10.207, 5.811, 18.345], [5.302, 0.693, 16.276], [10.413, 7.34, 19.529], [8.445, 6.986, 20.04], [1.352, 3.517, 19.689], [6.696, 2.326, 21.779], [10.146, 2.482, 19.673], [1.441, 2.273, 23.722], [6.739, 6.362, 18.046], [3.197, 3.569, 23.361], [3.115, 1.182, 18.033], [6.698, 3.576, 23.365], [10.296, 1.324, 17.889], [4.951, 9.967, 23.781], [3.075, 2.601, 19.608], [10.195, 7.568, 21.764], [3.19, 7.584, 19.691], [8.431, 1.344, 20.202], [1.566, 6.379, 20.19], [6.798, 2.468, 16.492], [5.081, 0.002, 18.471], [6.701, 10.296, 21.968], [8.454, 9.974, 23.779], [6.852, 2.676, 19.719], [3.201, 5.04, 21.969], [1.383, 0.978, 20.015], [6.579, 7.67, 19.537], [10.198, 10.295, 21.958], [3.451, 6.694, 17.895], [3.196, 2.319, 21.773], [8.902, 6.881, 16.389], [4.951, 0.91, 22.259], [10.201, 8.822, 23.347], [1.449, 0.907, 22.246], [10.19, 2.322, 21.767], [3.505, 9.646, 14.442], [6.628, 1.4, 18.208], [6.736, 9.208, 18.129], [8.449, 2.28, 23.731], [4.951, 6.158, 22.258], [8.648, 3.82, 19.414], [3.202, 8.821, 23.351], [6.711, 7.574, 21.772], [3.204, 7.567, 21.769], [3.203, 10.292, 21.961], [4.945, 4.719, 23.789], [4.833, 3.61, 19.746], [2.568, 5.351, 15.295], [1.45, 7.526, 23.717], [4.919, 1.098, 20.118], [3.339, 0.54, 15.898], [9.95, 1.692, 15.884], [8.461, 7.53, 23.73], [6.7, 5.046, 21.976], [4.98, 6.38, 20.092], [8.449, 0.914, 22.253], [1.45, 6.153, 22.25], [8.468, 5.204, 17.651], [4.944, 2.276, 23.735], [8.646, 3.423, 16.43], [4.956, 7.526, 23.728], [8.45, 4.724, 23.786], [10.2, 5.04, 21.965], [6.686, 3.873, 17.968], [6.706, 8.824, 23.357], [10.196, 3.57, 23.357], [1.452, 9.967, 23.772], [1.611, 8.842, 19.51], [2.981, 7.62, 16.136], [0.787, 9.682, 13.848], [0.699, 3.289, 15.863], [3.203, 9.454, 17.241], [5.775, 2.506, 13.423], [9.349, 9.301, 15.473], [1.256, 0.449, 15.914], [4.641, 3.452, 14.305], [2.879, 5.744, 13.568], [4.019, 4.539, 13.084], [2.286, 3.784, 16.156], [3.159, 3.832, 17.627], [5.694, 8.45, 15.171], [3.711, 7.236, 13.98], [8.013, 1.036, 15.741], [5.5, 3.938, 15.717], [3.25, 2.569, 15.061], [7.288, 9.509, 16.093], [6.848, 3.172, 12.181], [4.927, 5.092, 18.232], [1.653, 5.914, 12.416]]}, "structure_after_r2SCAN": {"cell_angstrom": [10.5, 10.5, 29.0], "elements": "Si O Si O O O O O O Si O O O O Si Si O Si O Si O O O O Si O Si Si O O Si O O Si Si Si O O O Si O Si O O O Si Si Si Si O O O O O O O O O O O Si Si O O Si O O Si O O O O O O O Hf Hf O O Hf O O O Hf O O Hf O Hf O O Hf O Hf O O Hf Hf O O Hf O O Hf O O O O Hf Hf Hf O O O O O Hf O Hf O O O O O O O O Hf Hf O O O Hf Hf Hf O O O O O O Hf Hf O O Lu Lu O O O O O Ge Ge O Ge O O O O O O Lu Ge Lu O", "tags": "0001010000110101000111100111100111110110010100100001100100011101111000111121211111212121212121111122121121212222111221222221121112212212122212221111111111111111111111", "positions_angstrom": [[9.522, 5.212, 6.433], [1.116, 10.161, 7.644], [8.882, 2.516, 6.426], [1.956, 10.132, 12.012], [2.77, 6.05, 5.601], [7.018, 4.977, 11.848], [8.828, 3.955, 5.649], [6.67, 3.954, 8.999], [2.35, 8.626, 5.718], [1.227, 9.735, 6.054], [1.137, 8.053, 15.44], [9.535, 5.804, 12.249], [7.623, 1.512, 6.159], [4.635, 8.316, 10.085], [9.323, 7.994, 6.373], [3.333, 4.452, 9.177], [2.025, 3.406, 5.338], [4.542, 7.228, 8.884], [2.175, 1.933, 7.389], [2.931, 0.469, 11.105], [8.921, 0.968, 10.874], [0.759, 1.832, 9.502], [2.663, 2.064, 11.382], [5.944, 7.46, 8.065], [6.15, 8.318, 6.685], [4.517, 0.179, 11.304], [0.319, 6.762, 11.916], [9.614, 7.642, 9.485], [2.785, 0.256, 9.487], [8.635, 5.38, 7.801], [1.447, 2.0, 5.932], [6.857, 9.849, 10.376], [6.29, 2.262, 10.864], [4.769, 8.666, 13.754], [8.408, 5.531, 11.154], [1.408, 2.799, 10.662], [1.71, 0.561, 5.211], [4.249, 3.153, 9.433], [5.692, 8.76, 12.456], [3.375, 7.465, 6.169], [9.518, 6.581, 5.59], [9.575, 1.812, 12.146], [7.717, 8.217, 6.265], [4.185, 5.793, 9.566], [3.365, 7.484, 7.794], [2.111, 4.739, 6.314], [10.101, 8.11, 16.058], [8.258, 4.146, 8.776], [6.875, 0.624, 7.325], [3.033, 4.495, 7.61], [9.944, 7.774, 7.879], [0.166, 8.077, 12.734], [0.206, 2.899, 11.713], [5.924, 9.937, 6.778], [8.842, 2.826, 8.024], [9.403, 9.154, 9.989], [4.935, 7.755, 5.714], [0.576, 4.932, 6.813], [10.242, 9.147, 5.684], [0.369, 6.988, 10.281], [8.319, 10.317, 9.845], [5.766, 2.692, 9.393], [5.98, 1.523, 8.318], [8.3, 6.804, 10.116], [5.439, 9.406, 10.975], [8.924, 4.29, 10.22], [8.397, 2.724, 12.776], [1.67, 0.915, 8.541], [10.326, 1.927, 6.054], [8.086, 10.448, 8.171], [1.97, 4.193, 10.031], [10.323, 8.755, 17.582], [4.908, 9.035, 19.358], [10.147, 1.055, 13.478], [1.612, 4.867, 23.487], [1.492, 10.545, 17.971], [8.617, 6.312, 21.957], [10.364, 5.893, 18.082], [5.438, 0.816, 15.945], [10.56, 7.438, 19.228], [8.598, 7.105, 19.763], [1.507, 3.635, 19.438], [6.86, 2.476, 21.481], [10.31, 2.612, 19.392], [1.605, 2.423, 23.424], [6.937, 6.491, 17.75], [3.36, 3.719, 23.063], [3.26, 1.346, 17.72], [6.862, 3.726, 23.067], [10.426, 1.447, 17.617], [5.115, 10.117, 23.484], [3.242, 2.742, 19.323], [10.358, 7.719, 21.466], [3.349, 7.701, 19.402], [8.584, 1.463, 19.901], [1.735, 6.518, 19.897], [6.898, 2.593, 16.18], [5.197, 0.125, 18.18], [6.865, 10.446, 21.67], [8.617, 10.124, 23.481], [7.018, 2.793, 19.413], [3.365, 5.19, 21.672], [1.554, 1.093, 19.714], [6.74, 7.795, 19.236], [10.361, 10.445, 21.66], [3.643, 6.82, 17.611], [3.359, 2.469, 21.476], [9.13, 6.82, 16.024], [5.115, 1.06, 21.961], [10.364, 8.973, 23.05], [1.612, 1.057, 21.949], [10.353, 2.473, 21.47], [3.64, 9.802, 14.169], [6.735, 1.53, 17.894], [6.866, 9.344, 17.829], [8.613, 2.431, 23.433], [5.115, 6.308, 21.96], [8.816, 3.927, 19.118], [3.366, 8.971, 23.054], [6.875, 7.724, 21.475], [3.368, 7.717, 21.471], [3.366, 10.442, 21.663], [5.109, 4.869, 23.492], [5.013, 3.736, 19.438], [2.705, 5.493, 15.095], [1.614, 7.676, 23.419], [5.05, 1.223, 19.819], [3.46, 0.703, 15.608], [10.046, 1.851, 15.645], [8.624, 7.68, 23.432], [6.864, 5.196, 21.678], [5.157, 6.52, 19.791], [8.612, 1.064, 21.955], [1.614, 6.303, 21.953], [8.631, 5.299, 17.345], [5.107, 2.426, 23.437], [8.756, 3.524, 16.088], [5.12, 7.677, 23.43], [8.614, 4.874, 23.488], [10.363, 5.19, 21.667], [6.882, 3.978, 17.666], [6.87, 8.974, 23.06], [10.36, 3.72, 23.059], [1.615, 10.117, 23.474], [1.763, 8.939, 19.118], [3.164, 7.774, 15.897], [0.822, 9.714, 13.742], [0.782, 3.467, 15.651], [3.361, 9.624, 16.964], [5.93, 2.672, 13.538], [9.387, 9.289, 15.183], [1.38, 0.568, 15.666], [4.701, 3.69, 14.218], [2.946, 5.845, 13.357], [4.126, 4.658, 12.885], [2.352, 3.962, 15.99], [3.256, 4.004, 17.432], [5.623, 8.435, 15.081], [3.708, 7.388, 13.649], [8.14, 1.125, 15.525], [5.532, 4.227, 15.62], [3.326, 2.75, 14.89], [7.335, 9.636, 15.798], [6.888, 3.238, 12.158], [5.109, 5.204, 17.907], [1.654, 5.869, 12.273]]}, "run_times": ["melt and quench of 2 cells with the learned potential PET-MAD, 64 runs (166 atoms): 2,081 to 5,269 s each on 4 vCPUs (AMD EPYC, Intel Xeon).", "r²SCAN relaxation, 128 runs (166 atoms): 111 to 739 s each on 16 vCPUs (AMD EPYC, Intel Xeon).", "HSE06 single point, 4 runs (166 atoms): 415 to 2,049 s each on 16 vCPUs (AMD EPYC, Intel Xeon)."]}